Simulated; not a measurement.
{"series": "Binding of L, with a charge of 0, to give Ni(II) with 2 × L, at a net charge of +2", "what_changes": "the ligand L", "about": "These values are gathered from the members' own records, and the series may have further members that aren't given here. A pair of members is compared in the methods that have both. The methods disagree on it if two put it in opposite orders, each by more than any stated margin, and it's otherwise too close to tell if one is within that margin. Signs are counted likewise. A percentage is null where the mean size is within the margin. Agreement between methods doesn't show that they're right.", "quantities": [{"quantity": "log₁₀ K of binding, with 12 outer waters", "methods_and_checks": ["Single points in def2-TZVPD and SMD water, with any CCSD(T) in a local approximation (DLPNO) and near its basis limit, on B3LYP-D4's structures and vibrations of the lowest forms that a learned potential proposed, at 25 °C. Any CCSD(T) has ωB97M-V's outer waters. All methods share their arrangements, which scatter by about 6 kJ/mol a solute, so small differences between members may be chance. Against 553 binding constants that were measured, or follow from measured constants, ωB97M-V's values with 12 outer waters were 2.5 powers of ten off on average (50% of their mean size), with a mean error of +1.8. The other methods' average misses were: PBE0-D3(BJ) 3.3, r²SCAN-D4 2.9, CCSD(T) 2.5 (on 131). Between like-charged cases that differ only in the ion or the ligand, the 2741 changes were off by 67% of their measured mean size, and 92% of the 1754 of a power of ten or more had the right sign. Within one oxidation state, the 2708 changes were off by 67% of their measured mean size, and 92% of the 1736 of a power of ten or more had the right sign. The check of ωB97M-V, whose marks were 2 powers of ten, 50% and 85%, was missed."], "members": [{"member": "1,2,4-triazole, as C₂H₃N₃", "note": "[Ni(C₂H₃N₃)(H₂O)₅]²⁺ + C₂H₃N₃ ⇌ [Ni(C₂H₃N₃)₂(H₂O)₄]²⁺ + H₂O.", "ωB97M-V": 3.8, "PBE0-D3(BJ)": 2.6, "r²SCAN-D4": 3.0}, {"member": "ammonia, as NH₃", "note": "[Ni(NH₃)(H₂O)₅]²⁺ + NH₃ ⇌ [Ni(NH₃)₂(H₂O)₄]²⁺ + H₂O.", "ωB97M-V": 5.1, "PBE0-D3(BJ)": 4.5, "r²SCAN-D4": 4.3}, {"member": "benzotriazole, as C₆H₅N₃", "note": "[Ni(C₆H₅N₃)(H₂O)₅]²⁺ + C₆H₅N₃ ⇌ [Ni(C₆H₅N₃)₂(H₂O)₄]²⁺ + H₂O.", "ωB97M-V": 1.5, "PBE0-D3(BJ)": 2.2, "r²SCAN-D4": 1.7}, {"member": "ethanolamine, as C₂H₇NO", "note": "[Ni(C₂H₇NO)(H₂O)₄]²⁺ + C₂H₇NO ⇌ [Ni(C₂H₇NO)₂(H₂O)₂]²⁺ + 2 H₂O.", "ωB97M-V": 3.4, "PBE0-D3(BJ)": 3.6, "r²SCAN-D4": 3.3}, {"member": "ethylenediamine, as C₂H₈N₂", "note": "[Ni(C₂H₈N₂)(H₂O)₄]²⁺ + C₂H₈N₂ ⇌ [Ni(C₂H₈N₂)₂(H₂O)₂]²⁺ + 2 H₂O. Its record lists a doubt.", "ωB97M-V": 9.7, "PBE0-D3(BJ)": 10.3, "r²SCAN-D4": 9.6}, {"member": "hydroxylamine, as NH₂OH", "note": "[Ni(NH₂OH)(H₂O)₅]²⁺ + NH₂OH ⇌ [Ni(NH₂OH)₂(H₂O)₄]²⁺ + H₂O.", "ωB97M-V": 2.0, "PBE0-D3(BJ)": 3.1, "r²SCAN-D4": 2.6}, {"member": "imidazole, as C₃H₄N₂", "note": "[Ni(C₃H₄N₂)(H₂O)₅]²⁺ + C₃H₄N₂ ⇌ [Ni(C₃H₄N₂)₂(H₂O)₄]²⁺ + H₂O.", "ωB97M-V": 4.5, "PBE0-D3(BJ)": 4.8, "r²SCAN-D4": 4.4}, {"member": "pyrazole, as C₃H₄N₂", "note": "[Ni(C₃H₄N₂)(H₂O)₅]²⁺ + C₃H₄N₂ ⇌ [Ni(C₃H₄N₂)₂(H₂O)₄]²⁺ + H₂O.", "ωB97M-V": 2.6, "PBE0-D3(BJ)": 2.3, "r²SCAN-D4": 2.4}], "agreement": {"margin": 0.5, "all methods": {"on_each_member's_sign": {"agree": 8, "disagree": 0}, "on_each_pair's_order": {"agree": 19, "disagree": 1, "too_close_to_tell": 8}}, "PBE0-D3(BJ) against ωB97M-V": {"on_each_member's_sign": {"agree": 8, "disagree": 0}, "on_each_pair's_order": {"agree": 19, "disagree": 1, "too_close_to_tell": 8}, "mean_difference": 0.1, "mean_absolute_difference_as_percent_of_the_mean_size": 15.3, "mean_absolute_difference_in_changes_between_members_as_percent_of_their_mean_size": 32.2}, "r²SCAN-D4 against ωB97M-V": {"on_each_member's_sign": {"agree": 8, "disagree": 0}, "on_each_pair's_order": {"agree": 23, "disagree": 0, "too_close_to_tell": 5}, "mean_difference": -0.162, "mean_absolute_difference_as_percent_of_the_mean_size": 8.9, "mean_absolute_difference_in_changes_between_members_as_percent_of_their_mean_size": 19.1}}}, {"quantity": "log₁₀ K of binding, with no outer waters", "methods_and_checks": ["Single points in def2-TZVPD and SMD water, with any CCSD(T) in a local approximation (DLPNO) and near its basis limit, on B3LYP-D4's structures and vibrations of the lowest forms that a learned potential proposed, at 25 °C. Each species' form was chosen by ωB97M-V, allowing for outer waters, and so needn't be its lowest without them, or in another method. Against 553 binding constants that were measured, or follow from measured constants, ωB97M-V's values with no outer waters were 9.3 powers of ten off on average (185% of their mean size), with a mean error of +9.3. The other methods' average misses were: PBE0-D3(BJ) 10.0, r²SCAN-D4 10.1, LC-ωPBE-D3(BJ) 10.4, CCSD(T) 9.1 (on 188). Between like-charged cases that differ only in the ion or the ligand, the 2741 changes were off by 121% of their measured mean size, and 93% of the 1754 of a power of ten or more had the right sign. Within one oxidation state, the 2708 changes were off by 120% of their measured mean size, and 93% of the 1736 of a power of ten or more had the right sign. The check of ωB97M-V, whose marks were 2 powers of ten, 50% and 85%, was missed."], "members": [{"member": "1,2,4-triazole, as C₂H₃N₃", "note": "[Ni(C₂H₃N₃)(H₂O)₅]²⁺ + C₂H₃N₃ ⇌ [Ni(C₂H₃N₃)₂(H₂O)₄]²⁺ + H₂O.", "ωB97M-V": 2.1, "PBE0-D3(BJ)": 2.2, "r²SCAN-D4": 2.0, "LC-ωPBE-D3(BJ)": 3.0}, {"member": "ammonia, as NH₃", "note": "[Ni(NH₃)(H₂O)₅]²⁺ + NH₃ ⇌ [Ni(NH₃)₂(H₂O)₄]²⁺ + H₂O.", "ωB97M-V": 5.0, "PBE0-D3(BJ)": 5.8, "r²SCAN-D4": 5.4, "LC-ωPBE-D3(BJ)": 6.2}, {"member": "benzotriazole, as C₆H₅N₃", "note": "[Ni(C₆H₅N₃)(H₂O)₅]²⁺ + C₆H₅N₃ ⇌ [Ni(C₆H₅N₃)₂(H₂O)₄]²⁺ + H₂O.", "ωB97M-V": 2.2, "PBE0-D3(BJ)": 1.9, "r²SCAN-D4": 2.3, "LC-ωPBE-D3(BJ)": 3.1}, {"member": "ethanolamine, as C₂H₇NO", "note": "[Ni(C₂H₇NO)(H₂O)₄]²⁺ + C₂H₇NO ⇌ [Ni(C₂H₇NO)₂(H₂O)₂]²⁺ + 2 H₂O.", "ωB97M-V": 6.3, "PBE0-D3(BJ)": 6.7, "r²SCAN-D4": 6.3, "LC-ωPBE-D3(BJ)": 7.9}, {"member": "ethylenediamine, as C₂H₈N₂", "note": "[Ni(C₂H₈N₂)(H₂O)₄]²⁺ + C₂H₈N₂ ⇌ [Ni(C₂H₈N₂)₂(H₂O)₂]²⁺ + 2 H₂O. Its record lists a doubt.", "ωB97M-V": 11.8, "PBE0-D3(BJ)": 12.6, "r²SCAN-D4": 12.2, "LC-ωPBE-D3(BJ)": 14.2}, {"member": "hydroxylamine, as NH₂OH", "note": "[Ni(NH₂OH)(H₂O)₅]²⁺ + NH₂OH ⇌ [Ni(NH₂OH)₂(H₂O)₄]²⁺ + H₂O.", "ωB97M-V": 2.6, "PBE0-D3(BJ)": 3.0, "r²SCAN-D4": 3.2, "LC-ωPBE-D3(BJ)": 3.3}, {"member": "imidazole, as C₃H₄N₂", "note": "[Ni(C₃H₄N₂)(H₂O)₅]²⁺ + C₃H₄N₂ ⇌ [Ni(C₃H₄N₂)₂(H₂O)₄]²⁺ + H₂O.", "ωB97M-V": 3.2, "PBE0-D3(BJ)": 3.5, "r²SCAN-D4": 3.3, "LC-ωPBE-D3(BJ)": 4.5}, {"member": "pyrazole, as C₃H₄N₂", "note": "[Ni(C₃H₄N₂)(H₂O)₅]²⁺ + C₃H₄N₂ ⇌ [Ni(C₃H₄N₂)₂(H₂O)₄]²⁺ + H₂O.", "ωB97M-V": 2.4, "PBE0-D3(BJ)": 2.6, "r²SCAN-D4": 2.7, "LC-ωPBE-D3(BJ)": 3.4}], "agreement": {"margin": 0.5, "all methods": {"on_each_member's_sign": {"agree": 8, "disagree": 0}, "on_each_pair's_order": {"agree": 21, "disagree": 0, "too_close_to_tell": 7}}, "PBE0-D3(BJ) against ωB97M-V": {"on_each_member's_sign": {"agree": 8, "disagree": 0}, "on_each_pair's_order": {"agree": 21, "disagree": 0, "too_close_to_tell": 7}, "mean_difference": 0.337, "mean_absolute_difference_as_percent_of_the_mean_size": 9.3, "mean_absolute_difference_in_changes_between_members_as_percent_of_their_mean_size": 12.3}, "r²SCAN-D4 against ωB97M-V": {"on_each_member's_sign": {"agree": 8, "disagree": 0}, "on_each_pair's_order": {"agree": 21, "disagree": 0, "too_close_to_tell": 7}, "mean_difference": 0.225, "mean_absolute_difference_as_percent_of_the_mean_size": 5.6, "mean_absolute_difference_in_changes_between_members_as_percent_of_their_mean_size": 8.3}, "LC-ωPBE-D3(BJ) against ωB97M-V": {"on_each_member's_sign": {"agree": 8, "disagree": 0}, "on_each_pair's_order": {"agree": 22, "disagree": 0, "too_close_to_tell": 6}, "mean_difference": 1.25, "mean_absolute_difference_as_percent_of_the_mean_size": 28.1, "mean_absolute_difference_in_changes_between_members_as_percent_of_their_mean_size": 17.4}}}, {"quantity": "the product's shortest bond from the centre to that ligand, in Å", "methods_and_checks": ["B3LYP-D4 in C-PCM water, with no outer waters. Each species' form was chosen by ωB97M-V, allowing for outer waters, and so needn't be its lowest without them, or in another method."], "members": [{"member": "1,2,4-triazole, as C₂H₃N₃", "note": "In [Ni(C₂H₃N₃)₂(H₂O)₄]²⁺.", "B3LYP-D4": 2.055}, {"member": "ammonia, as NH₃", "note": "In [Ni(NH₃)₂(H₂O)₄]²⁺.", "B3LYP-D4": 2.076}, {"member": "benzotriazole, as C₆H₅N₃", "note": "In [Ni(C₆H₅N₃)₂(H₂O)₄]²⁺.", "B3LYP-D4": 2.06}, {"member": "ethanolamine, as C₂H₇NO", "note": "In [Ni(C₂H₇NO)₂(H₂O)₂]²⁺.", "B3LYP-D4": 2.076}, {"member": "ethylenediamine, as C₂H₈N₂", "note": "In [Ni(C₂H₈N₂)₂(H₂O)₂]²⁺.", "B3LYP-D4": 2.107}, {"member": "hydroxylamine, as NH₂OH", "note": "In [Ni(NH₂OH)₂(H₂O)₄]²⁺.", "B3LYP-D4": 2.092}, {"member": "imidazole, as C₃H₄N₂", "note": "In [Ni(C₃H₄N₂)₂(H₂O)₄]²⁺.", "B3LYP-D4": 2.044}, {"member": "pyrazole, as C₃H₄N₂", "note": "In [Ni(C₃H₄N₂)₂(H₂O)₄]²⁺.", "B3LYP-D4": 2.053}]}]}